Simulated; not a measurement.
{"formula": "C5H9BCl3CuNO3", "space_group": "Cc", "property": "relaxed structure and formation energy", "method": {"name": "r²SCAN+rVV10", "program": "dft", "known_error": "On molecular and organic crystals with hydrogen in our tests, none with a Hubbard U, it put 14 formation energies 0.1 eV per atom below their measured enthalpies, and made volumes 5% too small, on average. Its competing phases and elements may have used any of our builds. Put on one zero, their energies agreed within 0.13 meV per atom in nine of ten, but about one magnetic run in fifty ended in another state."}, "notes": ["The hull is built from a list of measured and predicted phases of these elements, in the same method. Most of those were relaxed by a learned potential and then loosely by DFT, which in a few left the potential's cell as it was.", "In our tests the cohesive energies of 22 transition metals missed by 0.4 eV per atom on average, and a compound carries its elements' errors in proportion.", "The formation energy leaves out zero-point energy, which matters with so much hydrogen, and in our tests those of compounds rich in N–H bonds lay 0.06 to 0.19 eV per atom below their measured enthalpies.", "The cohesive energy is relative to free atoms, and not to free molecules.", "An organic compound can lie far above the hull and still keep, since its bonds change only over high barriers.", "The groups are judged by their atoms' distances, and leave out bonds to metals.", "A label such as H1 counts that element's sites, in the structure's order.", "Our list of phases has no other structure of this formula, so none was compared.", "r²SCAN binds monovalent Cu in oxides too weakly against divalent Cu and the metal, by about 0.1 eV for each Cu atom in our test against measurement. So it makes Cu₂O unstable against CuO and Cu, though the real one is stable. r²SCAN binds monovalent Cu in halides too weakly against divalent Cu and the metal, by 0.3 to 0.5 eV for each Cu atom in our tests against measurement. So it makes the real CuCl, CuBr and CuI unstable, and halides with less Cu too stable.", "Its gap is called direct or indirect in the zone of the magnetic cell, which is twice as large as the crystal's primitive cell and folds its bands.", "Without a U, the gap in r²SCAN+rVV10 of a compound with moments on an open d shell can be several times too narrow.", "r²SCAN+rVV10 can choose the wrong magnetic order, or give one to a crystal that really has none."], "values": {"formation_energy_eV_per_atom": -0.664, "energy_above_hull_meV_per_atom": 155, "cohesive_energy_eV_per_atom": 4.46, "band_gap_eV": 1.45, "gap_is_direct": false, "least_direct_gap_eV": 1.5, "density_g_per_cm3": 2.05, "volume_Å3_per_atom": 10.99, "magnetic_order": "antiferromagnetic", "kind_of_order_is_decided_in_this_method": true, "net_moment_μB_per_formula_unit": 0.0, "covalent_groups_of_non_metals_per_formula_unit": {"C5H7BNO2": 1, "H2O": 1}, "dimensions_of_bonding": 0, "is_polar": true, "nearest_neighbours_Å": {"H–O": 0.97, "N–H": 1.03, "H–C": 1.08, "B–O": 1.35, "C–C": 1.38, "Cu–O": 1.98, "H–Cl": 2.11, "Cu–Cl": 2.27}, "neighbours": {"N": "1 H at 1.03 Å and 2 C at 1.34 Å (C–N–C 123°)", "H1 and H4": "1 O at 0.98 Å, facing 1 Cl at 2.11 to 2.16 Å (O–H···Cl 157 to 171°)", "H2": "1 N at 1.03 Å, facing 1 Cl at 2.42 Å (N–H···Cl 135°)", "H3, H5, H6 and H7": "1 C at 1.08 to 1.09 Å", "H8": "1 O at 0.98 Å, facing 1 O at 1.77 Å (O–H···O 157°)", "H9": "1 O at 0.97 Å, facing 1 Cl at 2.45 Å (O–H···Cl 148°)", "Cu": "1 O at 1.98 Å and 5 Cl (3 at 2.27 to 2.28 and 2 at 2.93 to 2.97 Å) [CuOCl₅ octahedron, uneven bonds, angles 86 to 93°]", "B": "2 O at 1.35 and 1.36 Å (126° apart) and 1 C at 1.57 Å", "C1 and C4": "1 H at 1.08 Å, 1 N at 1.34 Å and 1 C at 1.38 Å (N–C–C 119 to 121°)", "C2 and C3": "1 H at 1.08 to 1.09 Å and 2 C at 1.38 to 1.40 Å (C–C–C 119 to 121°)", "C5": "2 C at 1.38 and 1.40 Å (117° apart) and 1 B at 1.57 Å", "O1 and O3": "1 H at 0.98 Å and 1 B at 1.35 to 1.36 Å", "O2": "2 H at 0.97 and 0.98 Å (107° apart) and 1 Cu at 1.98 Å", "Cl1": "1 H at 2.11 Å (bonded to another atom) and 1 Cu at 2.27 Å", "Cl2": "1 H at 2.16 Å (bonded to another atom) and 2 Cu at 2.28 and 2.97 Å (Cu–Cl–Cu 90°)", "Cl3": "2 Cu at 2.27 and 2.93 Å (91° apart)"}, "shortest_distances_of_other_pairs_Å": {"Cu–Cu": 3.73}, "lowest_mixture_of_other_formulas": [{"formula": "NH4Cl", "space_group": "P-43m", "share_of_atoms": 0.261, "formation_energy_eV_per_atom": -0.706, "structure_is_from": "the Materials Project"}, {"formula": "C", "share_of_atoms": 0.203}, {"formula": "(H3O)Cl", "space_group": "R3m", "share_of_atoms": 0.145, "formation_energy_eV_per_atom": -0.969, "structure_is_from": "the Materials Project"}, {"formula": "HBO2", "space_group": "P2_1/c", "share_of_atoms": 0.116, "formation_energy_eV_per_atom": -2.038, "structure_is_from": "the Materials Project"}, {"formula": "Cu3Cl4", "space_group": "I-42m", "share_of_atoms": 0.101, "formation_energy_eV_per_atom": -0.725, "structure_is_from": "OQMD"}, {"formula": "H3BO3", "space_group": "P3_2", "share_of_atoms": 0.101, "formation_energy_eV_per_atom": -1.633, "structure_is_from": "the Materials Project"}, {"formula": "CH4", "space_group": "I-43m", "share_of_atoms": 0.072, "formation_energy_eV_per_atom": -0.258, "structure_is_from": "the Materials Project"}], "energy_above_that_mixture_meV_per_atom": 155}, "measured": ["Measured at 100 K: a = 13.863 Å, b = 3.792 Å, c = 20.094 Å and β = 97.46° (Yahsi et al., Crystal Growth & Design, 2015; COD 4512924). The relaxed volume is 3.5% smaller. In the measured cell, the relaxed fractional coordinates put every atom but H within 0.15 Å of its measured place, and every H within 0.26 Å. A measured place of H is often rough, above all where it was found with X-rays, which hardly see H and put it too near the atom that it is bonded to.", "Measured: volume 11.38 Å³/atom (100 K, diffraction)."], "structure": {"cell": {"a": 13.728, "b": 3.734, "c": 19.885, "beta": 97.37}, "sites": [["N", "4a", -0.0014, 0.0686, 0.0009], ["H", "4a", 0.0275, 0.4242, 0.2314], ["H", "4a", 0.04, 0.1109, 0.0471], ["H", "4a", 0.116, 0.1784, 0.4662], ["H", "4a", 0.1584, 0.3911, 0.8141], ["H", "4a", 0.2739, 0.2725, 0.4227], ["H", "4a", 0.3491, 0.4488, 0.8284], ["H", "4a", 0.3782, 0.1962, 0.536], ["H", "4a", 0.3959, 0.355, 0.7092], ["H", "4a", 0.3945, 0.3642, 0.1504], ["Cu", "4a", 0.2162, 0.4235, 0.6508], ["B", "4a", 0.0409, 0.3326, 0.3314], ["C", "4a", 0.0407, 0.0948, 0.4521], ["C", "4a", 0.3494, 0.3617, 0.4302], ["C", "4a", 0.3921, 0.4801, 0.8778], ["C", "4a", 0.405, 0.319, 0.4925], ["C", "4a", 0.4891, 0.3548, 0.8883], ["O", "4a", 0.1287, 0.4918, 0.3507], ["O", "4a", 0.3614, 0.4257, 0.665], ["O", "4a", 0.4924, 0.1746, 0.7673], ["Cl", "4a", 0.0498, 0.4215, 0.6322], ["Cl", "4a", 0.2216, 0.0547, 0.7425], ["Cl", "4a", 0.2281, 0.1977, 0.0626]], "relaxed_in": "r²SCAN+rVV10", "before_relaxation": {"source": "a measured one from the Crystallography Open Database", "space_group": "Cc", "cell": {"a": 13.863, "b": 3.792, "c": 20.094, "beta": 97.46}, "sites": [["N", "4a", 0, 0.0593, 0], ["H", "4a", 0.0275, 0.4014, 0.2401], ["H", "4a", 0.036, 0.0962, 0.0388], ["H", "4a", 0.1072, 0.1684, 0.4589], ["H", "4a", 0.1507, 0.4416, 0.8153], ["H", "4a", 0.2829, 0.3196, 0.4254], ["H", "4a", 0.3542, 0.4291, 0.836], ["H", "4a", 0.3793, 0.2359, 0.5294], ["H", "4a", 0.3808, 0.395, 0.7056], ["H", "4a", 0.3958, 0.394, 0.1517], ["Cu", "4a", 0.2151, 0.4525, 0.6501], ["B", "4a", 0.0411, 0.3282, 0.3307], ["C", "4a", 0.0412, 0.0957, 0.4505], ["C", "4a", 0.3494, 0.3883, 0.4315], ["C", "4a", 0.392, 0.4585, 0.8786], ["C", "4a", 0.4062, 0.3395, 0.4929], ["C", "4a", 0.4895, 0.3486, 0.8879], ["O", "4a", 0.1282, 0.4832, 0.3494], ["O", "4a", 0.3592, 0.4615, 0.6666], ["O", "4a", 0.4926, 0.1858, 0.767], ["Cl", "4a", 0.0493, 0.4451, 0.6303], ["Cl", "4a", 0.2195, 0.0814, 0.7398], ["Cl", "4a", 0.2281, 0.167, 0.0638]]}}, "notes_on_the_results": {"notes": ["DFT reaches this structure both by itself and after a learned potential has taken the relaxation's first steps. No distortion of lower symmetry was looked for, except any that an order of spins or orbitals brings, so the crystal may be unstable against one.", "Through its 1 O and 5 Cl, Cu shares edges with 2 Cu. That count leaves out N, B and C.", "The strongest bonds, judged by their lengths, form separate C₅H₇BO₂N and CuOH₂Cl₃ groups, and the shortest contact between those is H–O at 1.77 Å. Between atoms other than H it is O–O at 2.70 Å.", "The formation energy is relative to N₂ molecules, H₂ molecules, fcc Cu, α-rhombohedral B, graphite, O₂ molecules and Cl₂ molecules.", "The relaxed crystal is itself among the listed phases, and the Materials Project or the COD lists a sample in its space group."]}, "run_times": {"relaxation_and_ground_state": ["The learned potential PET-MAD, first guess at the structure, which DFT may not use (46 atoms): 25 s on 4 vCPUs (AMD EPYC).", "r²SCAN+rVV10 single point, 11 runs: from 15 s (46 atoms, 20 k-points, spin-polarised, light settings) to 38 s (46 atoms, 40 k-points, spin-polarised, light settings) on 16 vCPUs, summing to 4.2 min.", "r²SCAN+rVV10 relaxation, 5 runs (spin-polarised): from 39 s (46 atoms, 20 k-points, 8 steps) to 82 s (92 atoms, 45 k-points, 2 steps) on 16 vCPUs (AMD EPYC), summing to 4.4 min.", "r²SCAN+rVV10 single point with band energies, 2 runs (92 atoms, 45 k-points, spin-polarised): 2.5 min (bands at 44 k-points) and 2.8 min (bands at 59 k-points) on 16 vCPUs (AMD EPYC).", "Together these used 3.7 vCPU-hours."]}}